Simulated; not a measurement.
{"fragment": "AlI4", "formula": "AlI4", "face": "Al₃Ti(110)", "about": "Part of a network of reactions for the thermal atomic layer deposition of Al3Ti on itself. The slab was cut from the crystal at rev-vdW-DF2's lattice (a = 3.833, c = 8.610 Å), and is 8.1 Å thick, with its lowest 57% of atoms held and Al outermost. In rev-vdW-DF2 it had the lowest surface energy of 23 endings of 9 low-index faces that aren't polar, each in its smallest cell, at chemical potentials midway between those of the film's equilibria with its two neighbouring solids. In rev-vdW-DF2's tests of this slab with Cl, CO and an adatom, a finer k-mesh than the energies' moved an energy of adsorption by up to 0.03 eV (1.9%), a wider cell (where the site was the same) by 0.007 eV (0.5%), and more held layers by 0.07 eV (4.5%), where the percentages are of those energies' mean size.", "method": "Plane-wave PAW DFT. rev-vdW-DF2 made the structures and vibrations, from starts that learned potentials proposed, and r²SCAN+rVV10, optB88-vdW and RPBE are single points on those structures. optB88-vdW is close kin to rev-vdW-DF2, so their agreement shows little, and RPBE has no dispersion, so it binds large fragments too weakly. A star marks what is adsorbed. Each fragment is alone in its cell on a clean face, where a film that grows is crowded and rough. Energies are electronic, with no zero-point energy unless they say so. The slab is Al66Ti18, with its lowest 48 atoms held, in a cell of 1.40 nm² by 27.5 Å, with a dipole correction. Its k-mesh is 2×2 shifted for structures and 3×3 shifted for energies, which are extrapolated from a Gaussian smearing of 0.2 eV. Each energy had a search for lower electronic states. rev-vdW-DF2's also tested for a magnet, and the other methods have spin only where it found one. Free molecules and solids were relaxed in rev-vdW-DF2 too, in cells and meshes of their own, and each method has one cutoff for them and the slab. Atoms count as bonded within 1.22 times the sum of their covalent radii plus 0.1 Å, and hollows of different stacking aren't told apart. Wavenumbers are with the slab held still, so by the reduced mass the stretch of a bond to one of its atoms is too low, by up to about half where that atom is much the lighter.", "search": "The learned potential PET-MAD relaxed 112 starts, which were made by docking it at random sites. It then tried 96 changes to the lowest. Another learned potential relaxed 144 more starts. DFT relaxed 6 of the proposed structures.", "known_errors": ["Against 9 binding energies of H, O and small molecules on Ru, Rh and Ir, derived from measurements, the mean absolute error was 0.33 eV (29% of the mean size) in rev-vdW-DF2, 0.49 (43%) in r²SCAN+rVV10, 0.33 (29%) in optB88-vdW and 0.29 (25%) in RPBE. In rev-vdW-DF2, all of them were too strong. RPBE's error is mostly that of NH₃ and two alkanes, which it binds too weakly or not at all. In rev-vdW-DF2, 7 differences between them of over 0.2 eV (0.61 on average) were 25% off, and 100% had the right sign. So rev-vdW-DF2 missed our pass mark (0.2 eV and 25%, with differences under 50% off and 85% right in sign). Trends between faces are barely tested. No measured case had a halogen, a precursor or a large ligand, or was on Mo or a compound.", "In all 26 whole reactions that were checked against tabulated enthalpies (of metal halides, carbonyls and RuO₄), all four methods put the way from the gaseous precursor to the film too far uphill, by a mean 1.6 to 1.9 eV a molecule (47% to 57% of the mean size). Their spread doesn't show this error, and how it's shared among the steps is unknown.", "A random 75 early fragments were searched again, about three times as hard and from another seed. In rev-vdW-DF2 that found a state over 0.1 eV lower (3% of a mean formation energy) in 6 of them, by at most 0.8 eV. The larger ones among them had had about 50 to 65 starts on PET-MAD, where later ones have 112."], "first_starts_that_became_something_else_on_PET-MAD": {"AlI2* + 2 I*": 53, "AlI3* + I*": 31}, "formation_energy_eV": {"reaction": "Al(solid) + 4 HI(g) → AlI4* + 2 H2(g)", "rev-vdW-DF2": -5.66, "r²SCAN+rVV10": -5.85, "optB88-vdW": -6.06, "RPBE": -4.45, "range": "1.61 eV, 29% of their mean size (0.40 eV without RPBE)", "signs": "agree"}, "in_rev-vdW-DF2": {"bonded": "I to 1 Al (×2)", "bonds_to_the_slab_Å": {"I4–Al(s)": [2.89], "I5–Al(s)": [2.89]}, "own_bonds_Å": {"Al1–I2": 2.55, "Al1–I3": 2.5, "Al1–I4": 2.63, "Al1–I5": 2.63}, "bader_charge_e": -0.75, "bader_charges_e": {"Al1": 2.06, "I2": -0.7, "I3": -0.69, "I4": -0.71, "I5": -0.71}, "work_function_eV": {"clean": 4.3, "with_it": 4.92}, "largest_move_of_a_slab_atom_Å": 0.1, "wavenumbers_cm-1": "6 13 14 25 27 43 53 63 72 81 85 132 274 304 374", "poses_and_their_eV_above_it_on_the_structures_mesh": [["I to 1 Al (×3)", 0.0], ["I to 1 Al (×2)", 0.0]], "structure_Å": "Al1 0.00 0.00 3.90; I2 2.38 0.10 2.99; I3 -0.21 -0.01 6.38; I4 -1.32 2.07 2.96; I5 -1.19 -2.16 2.98; Al(s) -0.97 2.06 0.09; Al(s) -0.97 -2.18 0.09"}, "doubts": ["Some of these results are doubtful; see the notes after them."], "notes_on_the_results": {"doubts": ["It has a pose 0.37 eV lower in rev-vdW-DF2 that counts as broken, though its Al–I distance is only 3.43 Å, so its energy depends on where a bond is taken to end.", "In DFT 1 of its 6 starts didn't stay whole, and the lowest of those became AlI2* + 2 I*, so this minimum may be a high and short-lived one, whose energy is no guide to how strongly the face binds it."]}, "run_times": ["a search for a fragment's poses with the learned potential PET-MAD (89 atoms): 511 s on 16 vCPUs (Intel Xeon).", "relaxations with a learned potential, and not DFT (89 atoms): 17 s on one shared H100.", "rev-vdW-DF2 relaxation of a slab, 7 runs (84 to 89 atoms): 22 to 176 s each on 16 vCPUs (AMD EPYC, Intel Xeon).", "rev-vdW-DF2 single point on a slab, with a search for lower electronic states, 4 runs (84 to 89 atoms): 15 to 220 s each on 16 vCPUs (AMD EPYC).", "r²SCAN+rVV10 single point on a slab, with a search for lower electronic states, 2 runs (84 to 89 atoms): 85 to 102 s each on 16 vCPUs (AMD EPYC).", "optB88-vdW single point on a slab, with a search for lower electronic states, 2 runs (84 to 89 atoms): 29 to 62 s each on 16 vCPUs (AMD EPYC, Intel Xeon).", "RPBE single point on a slab, with a search for lower electronic states, 2 runs (84 to 89 atoms): 21 to 35 s each on 16 vCPUs (AMD EPYC).", "rev-vdW-DF2 force constants of an adsorbate by finite differences in the DFT code (89 atoms): 323 s on 16 vCPUs (AMD EPYC)."]}